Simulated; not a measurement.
{"formula": "Li3V2(HPO4)2(PO4)2", "space_group": "P1", "property": "relaxed structure and formation energy", "method": {"name": "r²SCAN+U (U = 1 eV on V)", "program": "dft", "known_error": "On oxides and halides with a U in our tests, it missed measured formation enthalpies by 0.03 eV per atom and volumes by 1% on average. Its competing phases and elements may have used any of our builds. Put on one zero, their energies agreed within 0.13 meV per atom in nine of ten, but about one magnetic run in fifty ended in another state."}, "notes": ["The hull is built from a list of measured and predicted phases of these elements, in the same method. Most of those were relaxed by a learned potential and then loosely by DFT, which in a few left the potential's cell as it was.", "The energies of the metals with a U, and of O₂, F₂ and Cl₂, each have a shift that is fitted to measured formation enthalpies.", "A label such as Li1 counts that element's sites, in the structure's order.", "The formation energy is relative to bcc Li, V's fitted energy, H₂ molecules, black P (measured enthalpies usually start from red P or else from white P, which lies higher) and O₂'s fitted energy.", "Our list of phases has no other structure of this formula, so none was compared.", "In our tests on oxides, the gap in r²SCAN with a U missed measured ones by 0.5 eV on average, and was about as often too wide as too narrow.", "r²SCAN+U can choose the wrong magnetic order, or give one to a crystal that really has none."], "caution": "Some of these results are doubtful; see the notes after them.", "values": {"formation_energy_eV_per_atom": -2.4, "energy_above_hull_meV_per_atom": 21, "band_gap_eV": 0.42, "gap_is_direct": false, "least_direct_gap_eV": 0.43, "density_g_per_cm3": 3.04, "volume_Å3_per_atom": 10.22, "magnetic_order": "ferromagnetic", "kind_of_order_is_decided_in_this_method": false, "net_moment_μB_per_formula_unit": 3.0, "dimensions_of_bonding": 3, "is_polar": true, "nearest_neighbours_Å": {"H–O": 1.03, "P–O": 1.5, "V–O": 1.79, "Li–O": 1.91}, "neighbours": {"Li1": "5 O (4 at 1.91 to 1.99 and 1 at 2.37 Å) [1 more O at 2.81 Å]", "Li2 and Li3": "5 O at 1.93 to 2.25 Å", "V1": "6 O at 1.79 to 2.02 Å [VO₆ octahedron, uneven bonds, angles 82 to 94°]", "V2": "6 O at 1.95 to 2.07 Å [VO₆ octahedron, angles 83 to 97°]", "H1 and H2": "1 O at 1.03 to 1.04 Å, facing 1 O at 1.44 to 1.47 Å (O–H···O 174 to 175°)", "P1, P2, P3 and P4": "4 O at 1.50 to 1.59 Å", "O1, O3, O4, O8, O9, O10, O12, O15 and O16": "1 P at 1.51 to 1.55 Å, 1 V at 1.94 to 2.07 Å and 1 Li at 1.95 to 2.08 Å", "O2, O7 and O11": "1 P at 1.51 to 1.59 Å and 1 V at 1.79 to 1.96 Å (P–O–V 131 to 162°)", "O5": "1 H at 1.47 Å (bonded to another atom), 1 P at 1.50 Å and 1 Li at 1.93 Å", "O6": "1 H at 1.04 Å, 1 P at 1.58 Å and 2 Li at 1.97 and 2.37 Å", "O13": "1 H at 1.44 Å (bonded to another atom), 1 P at 1.53 Å and 2 Li at 1.91 and 2.25 Å", "O14": "1 H at 1.03 Å, 1 P at 1.55 Å and 1 Li at 2.16 Å"}, "shortest_distances_of_other_pairs_Å": {"Li–V": 2.95, "Li–Li": 3.09}, "lowest_mixture_of_other_formulas": [{"formula": "LiVP2O7", "space_group": "P2_1", "share_of_atoms": 0.407, "formation_energy_eV_per_atom": -2.587, "structure_is_from": "the Materials Project"}, {"formula": "LiH2PO4", "space_group": "Pna2_1", "share_of_atoms": 0.296, "formation_energy_eV_per_atom": -2.031, "structure_is_from": "the Materials Project"}, {"formula": "LiVO(PO4)", "space_group": "Pnma", "share_of_atoms": 0.296, "formation_energy_eV_per_atom": -2.584, "structure_is_from": "the Materials Project"}], "energy_above_that_mixture_meV_per_atom": 21}, "structure": {"cell": {"a": 4.814, "b": 7.457, "c": 7.943, "alpha": 89.33, "beta": 89.4, "gamma": 75.53}, "sites": [["Li", "1a", 0, 0, 0], ["Li", "1a", 0.2163, 0.6866, 0.2598], ["Li", "1a", 0.5094, 0.4901, 0.7627], ["V", "1a", 0.1022, 0.8538, 0.6323], ["V", "1a", 0.6168, 0.3423, 0.1341], ["H", "1a", 0.0691, 0.3625, 0.6205], ["H", "1a", 0.584, 0.8589, 0.1453], ["P", "1a", 0.2477, 0.0837, 0.2904], ["P", "1a", 0.483, 0.1105, 0.783], ["P", "1a", 0.7372, 0.5879, 0.4788], ["P", "1a", 0.984, 0.6109, 0.9771], ["O", "1a", 0.0978, 0.6561, 0.8032], ["O", "1a", 0.1547, 0.0269, 0.4629], ["O", "1a", 0.2361, 0.5005, 0.0831], ["O", "1a", 0.2686, 0.9866, 0.805], ["O", "1a", 0.3578, 0.2877, 0.6895], ["O", "1a", 0.3765, 0.8964, 0.195], ["O", "1a", 0.4593, 0.2016, 0.3049], ["O", "1a", 0.4793, 0.6959, 0.5856], ["O", "1a", 0.6024, 0.1478, 0.9523], ["O", "1a", 0.6312, 0.5401, 0.3111], ["O", "1a", 0.7476, 0.9852, 0.684], ["O", "1a", 0.7647, 0.4943, 0.9554], ["O", "1a", 0.865, 0.7909, 0.0723], ["O", "1a", 0.8585, 0.4103, 0.5846], ["O", "1a", 0.9589, 0.7045, 0.4579], ["O", "1a", 0.9933, 0.1776, 0.18]], "relaxed_in": "r²SCAN+U (U = 1 eV on V)", "before_relaxation": {"source": "a calculated one from the Materials Project", "space_group": "P1", "cell": {"a": 4.858, "b": 7.58, "c": 8.065, "alpha": 89.16, "beta": 89.39, "gamma": 75.25}, "sites": [["Li", "1a", 0, 0, 0], ["Li", "1a", 0.2179, 0.6877, 0.266], ["Li", "1a", 0.5213, 0.4881, 0.7654], ["V", "1a", 0.1063, 0.8479, 0.6303], ["V", "1a", 0.6133, 0.3439, 0.1378], ["H", "1a", 0.1276, 0.3379, 0.6379], ["H", "1a", 0.5851, 0.8557, 0.1422], ["P", "1a", 0.246, 0.0801, 0.2892], ["P", "1a", 0.4834, 0.1071, 0.7824], ["P", "1a", 0.7433, 0.5795, 0.4848], ["P", "1a", 0.9805, 0.614, 0.9806], ["O", "1a", 0.0975, 0.6578, 0.8083], ["O", "1a", 0.1554, 0.0216, 0.4607], ["O", "1a", 0.2316, 0.5071, 0.0884], ["O", "1a", 0.2641, 0.99, 0.8043], ["O", "1a", 0.3521, 0.2881, 0.6885], ["O", "1a", 0.3723, 0.896, 0.1919], ["O", "1a", 0.4571, 0.1966, 0.3048], ["O", "1a", 0.4791, 0.6925, 0.5887], ["O", "1a", 0.5988, 0.1546, 0.9473], ["O", "1a", 0.6316, 0.5379, 0.3169], ["O", "1a", 0.7423, 0.9886, 0.6821], ["O", "1a", 0.7645, 0.4966, 0.96], ["O", "1a", 0.8542, 0.7942, 0.072], ["O", "1a", 0.8701, 0.41, 0.5904], ["O", "1a", 0.9538, 0.7047, 0.4607], ["O", "1a", 0.9903, 0.1754, 0.181]]}}, "notes_on_the_results": {"notes": ["DFT reaches this structure both by itself and after a learned potential has taken the relaxation's first steps. No distortion of lower symmetry was looked for, except any that an order of spins or orbitals brings, so the crystal may be unstable against one.", "Through their 5 O, Li1 and Li2 each share edges with 1 Li, 1 V and 1 P, and corners with 1 V and 3 P. Through its 5 O, Li3 shares edges with 1 V and 1 P, and corners with 1 V and 3 P. Through its 6 O, V1 shares an edge with 1 Li, and corners with 2 Li and 6 P. Through its 6 O, V2 shares edges with 2 Li, and corners with 1 Li and 6 P. Through its 4 O, each P shares an edge with 0 to 1 Li, and corners with 1 to 3 Li and 3 V.", "The magnetic order is undecided, since the lowest states are too close to rank with confidence.", "The gap depends on the order: in r²SCAN+U and on the same k-points, another state, with opposed spins and no net moment, has a gap that is 0.15 eV wider.", "Occupations of the d shells' natural orbitals, out of 1 for each spin, with U = 1 eV on V: V1, majority 0.99, 0.32, 0.27, 0.25 × 2 and minority 0.28, 0.26, 0.18, 0.17, 0.10; V2, majority 0.99, 0.98, 0.25, 0.19, 0.14 and minority 0.21, 0.17, 0.10, 0.07, 0.06.", "The electrons with a U may settle in several states, and this is the lowest that a search found in this cell.", "The band gap is indirect, from the zone-boundary point k = (0, 0.5, 0.5) to the zone-boundary point k = (0, 0, 0.5). Both edges of the gap belong to the majority spin. The least direct gap within one spin lies at the zone-boundary point k = (0, 0.5, 0). Here k is in the reciprocal axes of the conventional cell."]}, "run_times": {"relaxation_and_ground_state": ["The learned potential PET-OMat, first guess at the structure, which DFT may not use (27 atoms): 19 s on 4 vCPUs (Intel Xeon).", "r²SCAN+U single point, 24 runs: from 32 s (27 atoms, 48 k-points, spin-polarised, light settings) to 4.5 min (27 atoms, 144 k-points, spin-polarised) on 4 vCPUs, summing to 35 min.", "r²SCAN+U single point, 6 runs (spin-polarised): from 17 s (54 atoms, 24 k-points, light settings) to 2.3 min (54 atoms, 72 k-points) on 16 vCPUs, summing to 4.8 min.", "r²SCAN+U single point, 2 runs (54 atoms, spin-polarised): 6 s (24 k-points, light settings) and 7 s (72 k-points) on one H100 GPU.", "r²SCAN+U search for the lowest filling of the orbitals, 3 runs (27 atoms, 12 k-points, spin-polarised, light settings): 55 s to 4.0 min each on 4 vCPUs, summing to 6.9 min.", "r²SCAN+U relaxation (27 atoms, 72 k-points, spin-polarised, 9 steps): 72 s on 16 vCPUs (AMD EPYC).", "r²SCAN+U relaxation, 2 runs (27 atoms, spin-polarised): 7 s (72 k-points, 8 steps) and 8 s (40 k-points, 10 steps) on one H100 GPU.", "r²SCAN+U single point with band energies, 2 runs (27 atoms, 144 k-points, spin-polarised): 56 s (bands at 62 k-points) and 2.1 min (bands at 252 k-points) on 16 vCPUs.", "Together these used 5.3 vCPU-hours and 29 s of an H100."]}}